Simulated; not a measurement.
{"material": "amorphous Ti₆₉Nb₁₇Ge₁₄ oxide", "family": "optical oxide films and glasses", "design": {"base": "Ti", "second": "Ge", "second_percent": 14, "third": "Nb", "third_percent": 17, "fourth": null, "fourth_percent": 0}, "nominal_atomic_percent": {"Ge": 4.54, "Nb": 5.51, "O": 67.59, "Ti": 22.37}, "method": "One cell of this glass, which learned potentials quenched from the melt and DFT then relaxed. One cell's values scatter about the glass's. Springs kept the hot anions from pairing. So fast a quench leaves more disorder than a real glass has, and the composition may really crystallise or unmix. VASP then calculated the cells in r²SCAN+rVV10 at one k-point, without spin. A cell counts as relaxed if no force is over 0.15 eV/Å. A learned potential proposes how the ions follow a strain or a field, and directions in which it slides are pinned. That can leave one cell's modulus a fifth too high. The moduli are Voigt's averages, an upper bound. Neighbours are counted within 1.32 times the cation's usual distance to its three nearest anions, and their means are over the cations. The mean bond length averages each kind of bond's median. The formation energy is from the elements' crystals and molecules, whose runs had their own cutoff and k-meshes, with no correction. The electrons' responses are plain r²SCAN's. The spectrum is of independent electrons on a finer mesh, with the empty bands raised by HSE06's shift. Tauc's line is fitted where α is 30,000 to 200,000 per cm, and no gap is given where it ends well below the cells' lowest transitions. The index is at 633 nm, from ε∞ in a finite field, with that spectrum's dispersion.", "check_against_measurements": {"summary": "Against measurements on dense films and bulk glasses of oxides and oxynitrides, this method's mean error, and its root-mean-square error in a change, were: density 1% low and 5% (45 cases); Young's modulus 18% low and 21% (29 cases); index 1% high and 3% (34 cases); dielectric constant κ 3% low and 37% (76 cases); Tauc gap 13% low and 23% (31 cases, and 1 with no value). Over amorphous materials of all sorts, they were 1% high and 2% for 50 bond lengths, and 1% high and 13% for 53 coordination numbers. No formation energy or thermal conductivity was compared.", "properties": {"density": {"bar": "met", "least_change_taken_as_resolved": "12%"}, "Young's modulus": {"bar": "missed, with an error in a change of 21% (23% among films), against a bar of 11% and 64% for predicting no change", "least_change_taken_as_resolved": "26%"}, "refractive index": {"bar": "missed, with an error in a change of 4.1% among films, against a bar of 3.5% and 19% for predicting no change", "least_change_taken_as_resolved": "7%"}, "dielectric constant κ": {"bar": "missed, with an error in a change of 37% (45% among films), against a bar of 15% and 90% for predicting no change", "least_change_taken_as_resolved": "57%"}, "Tauc gap": {"bar": "missed, with an error in a change of 23%, against a bar of 9% and 39% for predicting no change", "least_change_taken_as_resolved": "26%"}, "mean bond length": {"bar": "missed, with an error in a change of 2.7% among films, against a bar of 2% and 22% for predicting no change", "least_change_taken_as_resolved": "4%"}, "mean coordination number": {"bar": "missed, with an error in a change of 13% (15% among films), against a bar of 10% and 69% for predicting no change", "least_change_taken_as_resolved": "17%"}}}, "atoms_in_the_cell": {"Ge": 5, "Nb": 6, "O": 69, "Ti": 22}, "density_g_per_cm3": 4.073, "youngs_modulus_gpa": 100.554, "mean_coordination": 5.273, "mean_bond_length_angstrom": 1.91, "formation_energy_ev_per_atom": -2.969, "static_dielectric_constant": 22.802, "refractive_index": 2.264, "tauc_gap_ev": 4.079, "bulk_modulus_gpa": 89.455, "shear_modulus_gpa": 38.302, "electronic_dielectric_constant": 4.846, "hse06_gap_between_levels_at_gamma_ev": 4.121, "failures": [], "structure_from_the_learned_potential": {"cubic_cell_side_angstrom": 10.786, "positions_angstrom": {"Ge": [[3.397, 4.683, 7.983], [0.896, 9.107, 7.86], [7.08, 1.652, 1.459], [0.571, 0.797, 3.333], [8.813, 2.792, 5.676]], "Nb": [[1.369, 2.647, 6.608], [5.71, 2.4, 4.524], [8.728, 6.672, 7.219], [7.941, 2.537, 9.215], [9.888, 7.188, 2.914], [3.938, 10.295, 9.0]], "O": [[5.737, 1.774, 2.599], [1.0, 1.014, 10.241], [7.234, 10.747, 0.995], [4.877, 5.606, 7.683], [5.25, 8.23, 0.824], [0.808, 8.637, 9.541], [2.939, 2.043, 1.097], [10.191, 5.454, 7.236], [10.4, 10.016, 7.134], [9.732, 8.78, 3.702], [1.955, 1.038, 5.986], [1.801, 5.432, 8.024], [10.311, 0.323, 4.61], [7.367, 5.684, 5.931], [10.714, 6.033, 10.183], [9.134, 7.852, 5.905], [9.423, 3.742, 9.226], [9.029, 1.771, 10.749], [2.444, 9.958, 7.667], [3.163, 3.363, 6.879], [10.257, 2.232, 6.43], [10.643, 0.15, 1.889], [9.355, 9.747, 10.363], [3.459, 1.277, 9.212], [0.406, 7.394, 1.462], [5.683, 10.402, 9.564], [1.147, 2.887, 8.474], [4.603, 5.737, 3.795], [2.274, 0.393, 3.424], [4.584, 0.988, 4.96], [9.324, 7.627, 8.74], [0.229, 6.296, 4.308], [9.315, 3.904, 4.408], [8.297, 2.572, 2.292], [8.737, 7.491, 1.106], [7.821, 10.171, 5.886], [6.604, 2.597, 0.047], [5.524, 6.114, 10.354], [3.662, 8.031, 3.005], [6.855, 8.127, 7.347], [1.895, 4.936, 2.557], [3.024, 8.993, 5.25], [10.13, 4.979, 2.148], [2.752, 6.165, 5.611], [3.131, 9.489, 10.487], [3.826, 2.99, 3.657], [0.956, 7.738, 6.786], [2.67, 6.423, 0.339], [6.658, 4.28, 3.646], [6.283, 3.589, 8.837], [7.809, 0.747, 8.776], [7.088, 8.201, 10.017], [1.072, 4.133, 5.41], [0.597, 2.548, 3.211], [3.725, 3.972, 9.604], [4.404, 10.522, 1.902], [6.425, 7.376, 2.685], [7.359, 5.846, 8.426], [5.516, 3.615, 5.918], [4.351, 8.019, 8.874], [4.869, 10.166, 6.966], [7.358, 5.163, 1.115], [7.932, 3.246, 7.154], [8.331, 6.184, 3.517], [4.665, 4.206, 1.329], [5.531, 7.464, 5.306], [1.205, 3.998, 10.669], [5.869, 9.64, 4.152], [7.48, 1.885, 4.941]], "Ti": [[3.789, 7.336, 4.717], [0.309, 4.248, 3.647], [3.333, 10.573, 5.872], [10.241, 0.482, 0.195], [0.238, 4.556, 9.072], [6.927, 6.988, 0.925], [6.075, 7.232, 8.693], [6.226, 9.312, 5.915], [3.694, 4.539, 2.791], [2.223, 2.335, 10.216], [9.52, 9.719, 5.524], [5.378, 4.273, 10.483], [1.02, 6.109, 6.102], [3.675, 1.224, 2.527], [5.109, 8.983, 2.595], [1.136, 5.679, 0.9], [6.535, 6.098, 4.196], [10.101, 7.881, 10.355], [8.258, 4.376, 2.56], [6.447, 4.553, 7.174], [3.807, 7.779, 10.628], [7.422, 10.093, 10.071]]}}, "structure_relaxed_by_dft": {"cubic_cell_side_angstrom": 10.786, "positions_angstrom": {"Ge": [[3.389, 4.723, 7.99], [0.882, 9.125, 7.876], [7.158, 1.627, 1.441], [0.599, 0.796, 3.339], [8.843, 2.801, 5.68]], "Nb": [[1.411, 2.657, 6.589], [5.75, 2.388, 4.502], [8.711, 6.668, 7.207], [7.902, 2.503, 9.203], [9.899, 7.195, 2.92], [3.943, 10.345, 8.986]], "O": [[5.785, 1.767, 2.584], [0.952, 1.051, 10.187], [7.219, 10.684, 1.03], [4.884, 5.633, 7.694], [5.164, 8.155, 0.798], [0.816, 8.604, 9.551], [2.953, 2.044, 1.044], [10.184, 5.444, 7.257], [10.369, 10.035, 7.158], [9.768, 8.786, 3.723], [1.985, 1.049, 5.938], [1.79, 5.47, 8.026], [10.32, 0.336, 4.616], [7.397, 5.655, 5.925], [10.678, 6.013, 10.191], [9.091, 7.88, 5.909], [9.416, 3.669, 9.262], [8.912, 1.674, 0.007], [2.438, 9.961, 7.671], [3.187, 3.393, 6.878], [10.296, 2.256, 6.434], [10.668, 0.165, 1.88], [9.357, 9.729, 10.356], [3.45, 1.325, 9.149], [0.415, 7.386, 1.47], [5.678, 10.413, 9.607], [1.162, 2.934, 8.451], [4.604, 5.737, 3.817], [2.31, 0.4, 3.391], [4.65, 0.984, 5.005], [9.304, 7.612, 8.744], [0.232, 6.299, 4.332], [9.339, 3.933, 4.418], [8.337, 2.582, 2.305], [8.731, 7.506, 1.116], [7.801, 10.185, 5.866], [6.582, 2.575, 0.041], [5.633, 6.024, 10.332], [3.633, 8.033, 2.992], [6.832, 8.124, 7.378], [1.906, 4.93, 2.556], [3.035, 9.007, 5.244], [10.148, 5.005, 2.168], [2.766, 6.21, 5.632], [3.072, 9.604, 10.485], [3.848, 2.952, 3.627], [0.917, 7.767, 6.777], [2.64, 6.409, 0.3], [6.669, 4.284, 3.64], [6.242, 3.554, 8.812], [7.788, 0.731, 8.734], [7.062, 8.188, 10.033], [1.109, 4.162, 5.413], [0.622, 2.552, 3.237], [3.695, 3.981, 9.607], [4.432, 10.513, 1.87], [6.397, 7.355, 2.662], [7.359, 5.838, 8.403], [5.533, 3.637, 5.883], [4.326, 8.033, 8.934], [4.872, 10.154, 7.002], [7.419, 5.157, 1.134], [7.94, 3.247, 7.16], [8.332, 6.216, 3.532], [4.67, 4.236, 1.344], [5.554, 7.425, 5.334], [1.181, 3.993, 10.669], [5.803, 9.579, 4.169], [7.52, 1.884, 4.937]], "Ti": [[3.809, 7.357, 4.718], [0.339, 4.259, 3.666], [3.36, 10.585, 5.873], [10.239, 0.468, 0.188], [0.195, 4.557, 9.05], [6.924, 6.96, 0.915], [6.033, 7.199, 8.714], [6.228, 9.3, 5.936], [3.707, 4.533, 2.809], [2.205, 2.365, 10.176], [9.511, 9.729, 5.531], [5.362, 4.222, 10.476], [1.024, 6.13, 6.11], [3.697, 1.228, 2.467], [5.096, 8.961, 2.57], [1.129, 5.657, 0.898], [6.537, 6.089, 4.209], [10.078, 7.864, 10.357], [8.286, 4.38, 2.572], [6.451, 4.528, 7.169], [3.666, 7.883, 10.643], [7.418, 10.073, 10.09]]}}, "run_times": ["melt and quench on the learned potential PET-MAD-S 1.6 (with VASP's single points, to correct its pressure), 6 runs (98 to 102 atoms): 7,779 to 10,566 s each on 4 vCPUs (AMD EPYC).", "r²SCAN+rVV10 relaxation in VASP, 6 runs (98 to 102 atoms): 965 to 2,760 s each on 16 vCPUs (AMD EPYC).", "r²SCAN response to a field in VASP, 4 runs (98 to 102 atoms): 1,740 to 2,277 s each on 16 vCPUs (AMD EPYC, Intel Xeon).", "r²SCAN+rVV10 force constants in VASP, 4 runs (98 to 102 atoms): 1,225 to 1,738 s each on 16 vCPUs (AMD EPYC).", "r²SCAN+rVV10 elastic constants in VASP, 6 runs (98 to 102 atoms): 1,862 to 3,244 s each on 16 vCPUs (AMD EPYC, Intel Xeon).", "HSE06 levels in VASP, 4 runs (98 to 102 atoms): 212 to 387 s each on 16 vCPUs (AMD EPYC, Intel Xeon).", "r²SCAN optical spectrum in VASP, 4 runs (98 to 102 atoms): 773 to 1,300 s each on 16 vCPUs (AMD EPYC, Intel Xeon)."]}